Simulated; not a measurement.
{"formula": "Ni4RuZn5", "space_group": "Pmmm", "property": "Bader charges", "method": {"name": "r²SCAN, with Bader's analysis of the density", "program": "our DFT code", "known_error": "In our tests on over 100 crystals, our DFT code's and VASP's mean charges of an element differed by 0.01 e in the median, and by about 0.3 e at most, in perchlorates, where our DFT code's match a calculation with all the electrons."}, "notes": ["A Bader charge is not an oxidation state: in a salt it's usually smaller, and in an alloy it also counts how the atoms share the space.", "Our own script averages the atoms' charges, and gives any maximum of the density on a bond between two like atoms of a non-metal or metalloid to those atoms.", "Electrons between the atoms, as in an electride, count as an atom's unless the density has a maximum there.", "The remaining notes are on the crystal's structure and ground state.", "r²SCAN can give a metal moments that are too large, or that the real one lacks, and can choose the wrong order."], "caution": "The crystal's structure or ground state is in some doubt; see the notes after the results.", "structure": {"cell": {"a": 2.752, "b": 6.196, "c": 14.031}, "sites": [["Ni", "4u", 0, 0.2487, 0.21], ["Ni", "4u", 0, 0.2502, 0.4032], ["Ru", "2m", 0, 0.2532, 0], ["Zn", "1d", 0.5, 0, 0.5], ["Zn", "1h", 0.5, 0.5, 0.5], ["Zn", "2s", 0.5, 0, 0.1111], ["Zn", "2s", 0.5, 0, 0.306], ["Zn", "2t", 0.5, 0.5, 0.1132], ["Zn", "2t", 0.5, 0.5, 0.3057]], "relaxed_in": "r²SCAN", "starting_structure": "a calculated one from the Alexandria database"}, "values": {"mean_charges_e": {"Ni": -0.22, "Ru": -0.33, "Zn": 0.24}, "mean_basin_volumes_Å3": {"Ni": 12.0, "Ru": 16.1, "Zn": 11.1}}, "ground_state": {"method": "r²SCAN", "program": "our DFT code", "energy_above_hull_meV_per_atom": 42, "magnetic_order": "antiferromagnetic", "kind_of_order_is_decided_in_this_method": false}, "notes_on_the_results": {"notes": ["The remaining notes are on the crystal's structure and ground state.", "The crystal's relaxation began in space group P4/mmm with 10 atoms in the primitive cell, and didn't keep that symmetry.", "The magnetic order is undecided, since the lowest states are too close to rank with confidence.", "Against the structure on which the magnetic orders were first compared, the lowest one's relaxation strains the crystal by up to 7.0%.", "The ground state leaves out spin–orbit coupling, which is strong on Ru, and can change or remove the moments, and with them the order and any gap."]}, "run_times": {"this_property": ["Our DFT code, r²SCAN single point with Bader charges (40 atoms, 288 k-points, spin-polarised): 7.6 min on 16 vCPUs (AMD EPYC)."]}}